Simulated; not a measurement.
{"formula": "CdP2", "space_group": "P4_32_12", "property": "point defect", "of": {"defect": "P vacancy", "site": ["P", "8b", 0.0202, 0.0231, 0.626]}, "method": {"name": "HSE06 supercell at one k-point, with the atoms held where r²SCAN left them after a search in PBEsol, and corrected for its size", "program": "VASP 6.6.1, with our DFT code for the band gap and the permittivities, and pydefect 0.10.1 for the correction", "known_error": "This sort of defect wasn't checked systematically, but donors' levels deeper than 0.1 eV were 0.3 eV from measured ones on average, and anion vacancies' 0.5 eV."}, "notes": ["The remaining notes are on the crystal's structure and ground state.", "The gap in r²SCAN is typically 20 to 30% too narrow, by our tests."], "caution": "Some of these results are doubtful; see the notes after them.", "structure": {"cell": {"a": 5.317, "c": 19.838}, "sites": [["Cd", "8b", 0.1264, 0.3477, 0.2016], ["P", "8b", 0.0202, 0.0231, 0.626], ["P", "8b", 0.1925, 0.7147, 0.4348]], "relaxed_in": "r²SCAN", "starting_structure": "a calculated one from the Materials Project"}, "values": {"host_band_gap_eV": 2.14, "stable_charges": [1, 0, -1], "further_charges_may_be_stable": true, "transition_levels": [{"charges": "+1/0", "above_valence_band_eV": 0.9, "below_conduction_band_eV": 1.24}, {"charges": "0/-1", "above_valence_band_eV": 1.09, "below_conduction_band_eV": 1.05}]}, "ground_state": {"method": "r²SCAN", "program": "our DFT code", "energy_above_hull_meV_per_atom": 0, "magnetic_order": "none"}, "notes_on_the_results": {"notes": ["Charges from +3 to −1 were calculated, in a supercell of 96 atoms whose images lie 10.6 Å apart. There, at one mean-value k-point, away from Γ, VASP relaxed 15 defect structures with PBEsol, and then, with r²SCAN, the best at each charge that the defect held. A relaxation stops, often at its first step in the second functional, once it is predicted to gain under 4 meV more in the first or 8 meV in the second, and that gain is counted. One that runs out of steps may have up to 50 meV left. The size correction (after Kumagai and Oba) uses a static permittivity of 10.4 to 10.8 by axis. Of two sites it is on the one that is lowest at a charge of +1, by 0.10 eV in PBEsol. Its other charges were started only there, and on another site its levels may differ.", "VASP then ran HSE06 on three of the defect's structures and on the perfect cell, with the atoms held. Those are the states that were stable in r²SCAN or might become so, and the hybrid hasn't tested any other charge. The valence-band top is the perfect cell's highest level, moved by r²SCAN's step from its k-point to the true top, and the gap of 2.1 eV is HSE06's by our DFT code.", "As the Fermi level rises through the gap, the defect's charge seems to go from +1 to 0, then −1. (+1/0) lies 0.90 eV above the valence-band top and 1.24 eV below the conduction-band bottom. (0/−1) lies 1.09 eV above the valence-band top and 1.05 eV below the conduction-band bottom.", "Counting from the valence-band top, the study from r²SCAN's energies, in the same gap, has (+1/0) at 0.84 eV; (0/−1) at 1.10 eV.", "At a charge of +1, its 2 nearest P (at first 2.17 to 2.22 Å away) move about 0.5 Å inwards, and its 2 nearest Cd (at first 2.60 Å away) move about 0.45 Å outwards. At a charge of 0, with one unpaired electron and 46% of the atoms' spin on one P, its 2 nearest P (at first 2.17 to 2.22 Å away) move by 0.1 to 0.4 Å inwards, and its 2 nearest Cd (at first 2.60 Å away) move about 0.25 Å outwards. At a charge of −1, its 2 nearest P (at first 2.17 to 2.22 Å away) move about 0.2 Å inwards, and its 2 nearest Cd (at first 2.60 Å away) move by up to 0.2 Å outwards and 0.5 Å inwards.", "The study in r²SCAN has these doubts, which the hybrid hasn't tested. A separate search, for the crystal's doping limits, found this defect lower, with a formation energy at the valence-band top of 7.24 eV at a charge of −3, though perhaps on another site. So a stable charge or a level may be missing or wrong here.", "The charge 0 is stable by only 0.10 eV, which is within this method's error, so it may not be stable at all."]}, "run_times": {"this_property": ["Our DFT code, r²SCAN single point (24 atoms, 18 k-points): 18 s on 4 vCPUs (AMD EPYC).", "Our DFT code, HSE06 single point with band energies (24 atoms, 18 k-points, bands at 4 k-points): 2.9 min on 16 vCPUs (AMD EPYC).", "Our DFT code, r²SCAN single point with band energies (24 atoms, 36 k-points, bands at 4 k-points): 22 s on 4 vCPUs (AMD EPYC).", "Our DFT code, r²SCAN DFPT Γ-point phonons, permittivity and Born charges with their ground state (24 atoms, 32 k-points, further k-points of its own for the field's response): 2.2 min on 16 vCPUs (AMD EPYC).", "pydefect, finite-size charge corrections, 16 runs: 2 to 4 s each on 4 vCPUs, summing to 47 s.", "Its runs, timed or not, include those on the perfect crystal, and the semilocal search for the defect's structures."]}}